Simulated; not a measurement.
{"formula": "FeRuO4", "space_group": "I4_1md", "property": "orbital make-up of the electronic states", "method": {"name": "r²SCAN+U (U = 2.5 eV on Fe), with Löwdin's projections of the states", "program": "our DFT code", "known_error": "In our tests on eleven compounds of Cr to Ni, VASP's U, which acts on other orbitals than our DFT code's, gave the d states 1 to 9 points more of the valence edge, in one made the lowest empty state another band's, and moved the d states' centre up by up to 0.4 eV and the anion's p down by up to 0.6 in the five where those were compared, while another choice of orbitals often changes a share by 10 to 60% of itself."}, "notes": ["Our DFT code projects the states on free atoms' orbitals, made orthogonal by Löwdin's method, and our own script averages over energy, so counts and shares are approximate.", "A shell's centre is the mean energy of the middle 80% of its filled states, over all its element's atoms, and its marks are the means around their 10% and 90% points. Its count includes its share of the bonds, so a formally empty shell has one too.", "What a shell has below the lowest energy that is counted, as in the 2s bands of N, O and F, is left out, so its count can be short.", "Energies are from the valence-band top, and states are counted down to −12 eV. A shell may have gaps between its marks, so its centre is a mean and needn't be a level. Weight in a distant band can pull a mark far out, and the centre too.", "The U lowers the filled states of the shell that it acts on and raises the empty ones, so these figures depend on its size.", "The shares of the highest filled and the lowest empty state are means over any states that are degenerate with them. Those within 0.3 eV can differ, since a flatter band nearby can outweigh that state.", "The rest of the states lies in shells that aren't named, such as most elements' outer s, or in no orbital, as between the atoms. Most metals' empty p shells aren't projected on, so their neighbours' counts and shares take in part of that weight.", "The remaining notes are on the crystal's structure and ground state.", "r²SCAN+U can choose the wrong magnetic order, or give one to a crystal that really has none."], "caution": "The crystal's structure or ground state is in some doubt; see the notes after the results.", "values": {"filled_shells": {"Fe 3d": {"electrons_per_atom": 5.6, "centre_eV": -6.32, "lower_mark_eV": -7.8, "upper_mark_eV": -2.4}, "Ru 4d": {"electrons_per_atom": 5.6, "centre_eV": -4.57, "lower_mark_eV": -7.4, "upper_mark_eV": -0.9}, "O 2p": {"electrons_per_atom": 4.9, "centre_eV": -3.82, "lower_mark_eV": -7.1, "upper_mark_eV": -1.2}}, "shares_within_0.3_eV_of_the_valence_band_top_percent": {"O 2p": 64, "Ru 4d": 34, "Fe 3d": 1, "the rest": 1}, "shares_within_0.3_eV_of_the_conduction_band_bottom_percent": {"Ru 4d": 62, "O 2p": 24, "Fe 3d": 10, "the rest": 5}, "shares_of_the_highest_filled_state_percent": {"O 2p": 64, "Ru 4d": 34, "Fe 3d": 1, "the rest": 1}, "shares_of_the_lowest_empty_state_percent": {"Ru 4d": 61, "O 2p": 23, "Fe 3d": 9, "the rest": 6}}, "structure": {"cell": {"a": 6.468, "c": 6.033}, "sites": [["Fe", "4a", 0, 0, 0], ["Ru", "4a", 0, 0, 0.4877], ["O", "8b", 0, 0.1981, 0.2525], ["O", "8b", 0, 0.1974, 0.7339]], "relaxed_in": "r²SCAN+U (U = 2.5 eV on Fe)", "starting_structure": "a calculated one from the Alexandria database"}, "ground_state": {"method": "r²SCAN+U", "program": "our DFT code", "energy_above_hull_meV_per_atom": 0, "magnetic_order": "antiferromagnetic"}, "notes_on_the_results": {"notes": ["The remaining notes are on the crystal's structure and ground state.", "The electrons with a U may settle in several states, and this is the lowest that a search found in this cell.", "The crystal has moments on Ru, which has no U, and in our tests on such compounds the gap in r²SCAN+U was typically a third of HSE06's.", "The ground state leaves out spin–orbit coupling, which is strong on Ru, and can change or remove the moments, and with them the order and any gap."]}, "run_times": {"this_property": ["Our DFT code, r²SCAN+U single point with density of states (12 atoms, 7×7×7 k-mesh, 13×13×13 k-mesh for the density of states, spin-polarised): 87 s on 16 vCPUs (AMD EPYC)."]}}